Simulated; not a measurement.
{"formula": "PbSe", "space_group": "P6_3/mmc", "property": "Bader charges", "method": {"name": "r²SCAN+rVV10, with Bader's analysis of the density", "program": "our DFT code", "known_error": "In our tests on over 100 crystals, our DFT code's and VASP's mean charges of an element differed by 0.01 e in the median, and by about 0.3 e at most, in perchlorates, where our DFT code's match a calculation with all the electrons."}, "notes": ["A Bader charge is not an oxidation state: in a salt it's usually smaller, and in an alloy it also counts how the atoms share the space.", "Our own script averages the atoms' charges, and gives any maximum of the density on a bond between two like atoms of a non-metal or metalloid to those atoms.", "The values leave out spin–orbit coupling.", "The remaining notes are on the crystal's structure and ground state.", "Without spin–orbit coupling, the gap in r²SCAN+rVV10 of a compound of Pb, Bi or Po can be far wider than the real one, as it is in PbTe and Bi₂Te₃.", "With spin–orbit coupling a gap in r²SCAN+rVV10 is usually too narrow, so it needn't be nearer the real one than the gap without."], "structure": {"cell": {"a": 5.148, "c": 6.164}, "sites": [["Pb", "2c", "1/3", "2/3", 0.25], ["Se", "2d", "1/3", "2/3", 0.75]], "relaxed_in": "r²SCAN+rVV10", "starting_structure": "a calculated one from the Alexandria database"}, "values": {"mean_charges_e": {"Pb": 0.93, "Se": -0.93}, "mean_basin_volumes_Å3": {"Pb": 30.0, "Se": 38.4}}, "ground_state": {"method": "r²SCAN+rVV10", "program": "our DFT code", "energy_above_hull_meV_per_atom": 158, "magnetic_order": "none"}, "notes_on_the_results": {"notes": ["The basins leave out 3% of the cell, where the density is under 0.001 electrons per bohr³.", "The remaining notes are on the crystal's structure and ground state.", "The crystal lies 158 meV per atom above another structure of this formula, a measured one (COD 9011360) in space group Fm-3m."]}, "run_times": {"this_property": ["Our DFT code, r²SCAN+rVV10 single point with Bader charges (4 atoms, 384 k-points): 19 s on 4 vCPUs (Intel Xeon)."]}}